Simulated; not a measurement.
{"film": "amorphous In–Ga–Zn oxide (In:Ga:Zn = 2:1:3)", "defect": "one N in place of an O", "series": "N atoms in place of O in amorphous In–Ga–Zn oxide (In:Ga:Zn = 2:1:3), from site to site", "method": "Plane-wave PAW DFT in our DFT code, at the one k-point (¼, ¼, ¼) and at the film's own fixed lattice. r²SCAN found the structures, with the middle of a smooth cutoff at 330 eV in the searches and then at 540 eV. HSE06, DD-PBE0 and HISS are single points at those structures, at 510 eV. DD-PBE0 has 1/ε∞ = 0.26 of exact exchange, by the film's calculated ε∞, and HISS is a double range-separated hybrid. An even number of electrons was relaxed without spin, and then tested for a lower magnetic state in r²SCAN, but not in the hybrids. \"HSE06, relaxed\" is no single point, but has each structure converged again in HSE06. At each charge DFT relaxed starting structures about the site. Where a first round of those gave a form of the wanted sort, with an even number of electrons, a learned potential proposed more. The lowest form of that sort was taken, which needn't be the lowest in the cell. Where hops were searched, it then settled, step by step, into any lower minimum that it reaches with its charge kept, either over less than 0.2 eV or, if that minimum is no hop away, by a way no higher than its lowest hop. The film wasn't annealed about it. At −1 it's the ion N³⁻ at the chosen O's site, or within 2.5 Å of it. At 0 that N has one hole, and at +1 it's bonded to a neighbouring O, wherever the two then lie. A lone N with two holes, or one that is bonded to several O, wasn't searched. A single hole counts as trapped if two atoms have at least 0.45 of its spin in r²SCAN, by Hirshfeld's moments. r²SCAN tends to spread a hole, and to distort the film too little about it. It may find none where a hybrid would, and the hybrids' single points may bind one too weakly. That, or a missed form, would make the correlation energy U too low. A formation energy has the Fermi level at the same method's conduction edge, counts N from ½N₂ and O from ½O₂ at rest, and has Kumagai and Oba's correction for a charge's images. A level (q/q′) is the Fermi level at which those charges' lowest forms tie. Unless they say otherwise, levels are counted from the same method's conduction edge in the perfect cell, with its atoms at rest, so a positive one is in the band. The valence edge is that cell's highest filled level, and a level under it means that the holes would rather be in the band. Two charges' forms may lie at different places, and what is calculated from both then includes the energy of that move. The edges are from a 2×2×2 mesh through Γ. Electrons that spread over more than a quarter of the atoms are the band's, and give no value. Atoms' charges and spins, lengths and harmonic wavenumbers are r²SCAN's, the last with all but the defect's own atoms held. A free energy adds the ideal gases, those atoms' modes and an O₂'s spin states, less the chosen O's three modes for each O of the film that those atoms include or replace, and no other change in the film's vibrations or edges. To see whether the glass itself had relaxed, each of r²SCAN's forms was undone and relaxed, which can miss a gain. A form one hop away wasn't, and may include one. It's the end of a hop that was recorded, and others may end lower. In, Ga and Zn count as bonded to O, F or N within 2.65, 2.35 and 2.5 Å, and to Cl within 0.35 more. Two anions are bonded within 2.1 Å, or 2.3 with Cl. A metal's count of O leaves out an added O₂. Its bond to O is broken or made if it passes that length by 0.15 Å on both sides. Coordinates are in Å from the middle of the defect's anions, or from the O that has most of a lone hole, as are a form's distances to the chosen site and to other forms. The film's change leaves out any atom that is added or taken out, with its bonds.", "film's_making": "The film is modelled by 7 cubic, periodic and stoichiometric cells of 162 atoms, with no surface and no hydrogen of their own. A learned potential cooled each from a melt, at 10 K/ps from 1,900 to 700 K, at no pressure. 3 more of this film's cells were dropped for beginning to crystallise. r²SCAN relaxed the cells to zero pressure, though a cube keeps a shear stress of about 1 GPa, and aged them: it put a vacancy (neutral, and +2) or a proton at each O, or a hydride beside each metal atom, relaxed, undid that and relaxed again, and kept any form that was over 0.04 eV lower with no O–O or metal–metal bond. A wider search can still find lower ones. A sputtered or ALD film isn't made so, and its structure may differ.", "known_errors": "At 30 sites of ten such defects in three compositions, r²SCAN's search was repeated with up to twice the starts and other random shakes. Of their 55 forms, 51 kept their energy within 0.05 eV. The other four differed by 0.3 to 0.5 eV (20 to 35% of r²SCAN's mean gap), two each way, so a search can miss a lower form. In cells four times as large, relaxed again in r²SCAN at the lower cutoff and with no new search, 55 formation energies moved by 0.13 eV, and 39 levels by 0.12 (root mean squares; both about 9% of that gap). Those of charged added O, of two holes and of two trapped electrons moved by up to 0.5. At the same structures, 16 r²SCAN levels differed in VASP by 0.04 eV, and 47 formation energies by 0.08 (root mean squares; 3 and 6% of that gap). From each method's conduction edge, 27 two-electron levels of added O, and of N, F or Cl in an O's place, lay on average 0.60 eV higher in r²SCAN than in the RPA with G₀W₀'s edge, and 0.42 higher in HSE06 (20 and 14% of G₀W₀'s gap). DD-PBE0's and HISS's differed from the RPA's by 2 and 4% of it (root mean squares).", "lab_check": "No energy or level of this defect in an amorphous film was compared with a measurement, so those and their trends with composition are unchecked. In crystals, the enthalpies of making Zn₃N₂, GaN and InN from their metals' oxides and N₂, with O₂ given off, were compared with measured ones, at 298 K and with r²SCAN's harmonic modes. HSE06's were 8% too low (0.39 eV for each N; a root mean square), which misses our bar of 0.2 eV, DD-PBE0's 8%, r²SCAN's 6% and HISS's 3%. HSE06's changes between metals were off by 22% of the measured changes, within our bar of 50%. In crystalline ZnO, the (0/−1) level's depth under the conduction edge was compared with a measured optical threshold. HSE06's was 45% too shallow (0.95 eV), which misses our bar of 0.3 eV, r²SCAN's 72%, DD-PBE0's 30% and HISS's 27%, though a threshold can overstate a level's depth. There HSE06 puts most of the neutral form's hole on N, as is observed. The level's change between oxides is unchecked. HSE06's gap of amorphous InGaZnO₄ is 21% under measured ones, and DD-PBE0's and HISS's are 8 to 9% over.", "cell": {"atoms": "In24 Ga12 Zn36 O90", "side_Å": 12.56, "film's_density_g/cm³": 6.06}, "site": "cell 1, site 117 (In2Zn), an O that was chosen at random, apart from its cell's others", "that_O_in_the_perfect_film": {"its_metals_(and_how_many_O_each_has)": "Zn at 1.89 Å (4 O), In at 2.05 Å (6 O), In at 2.12 Å (6 O)", "Bader_charge_e": -1.28, "electron's_potential_energy_over_the_mean_at_O_eV": 0.83, "atoms_within_3.5_Å_of_it_xyz": "O 0.00 0.00 0.00; Zn 1.73 0.41 0.64; In 0.51 -1.27 -1.53; In -1.25 0.03 1.71; O -1.29 2.16 1.31; O 0.57 0.59 -2.76; O -2.89 0.15 0.15; O 2.65 -0.63 -1.01; O 1.82 2.33 0.14; O 0.84 -2.95 -0.13; O -1.54 -2.00 1.88; O 0.34 0.24 3.15; In 0.92 2.55 -1.79; O -1.65 -1.50 -2.52; Zn -2.98 -1.35 -1.05; O 3.00 -0.65 1.58; Zn 0.39 3.26 1.13; In -2.73 2.11 -0.56"}, "cell's_gap_eV": {"r²SCAN": 0.93, "HSE06": 2.02, "DD-PBE0": 2.81, "HISS": 2.91, "HSE06, relaxed": 2.08}, "calculated_static_permittivity_in_the_correction": 14.4, "charges": [{"charge": "+1", "starting_structures": "33", "it_is": "N bonded to an O", "bonds": ["O–N at 1.575 Å"], "its_anions": [{"atom": "O", "its_metals_(and_how_many_O_each_has)": "Zn at 2.05 Å (4 O), In at 2.11 Å (5 O), In at 2.58 Å (5 O)", "Bader_charge_e": -0.92}, {"atom": "N", "its_metals_(and_how_many_O_each_has)": "Zn at 1.98 Å (3 O), In at 2.09 Å (5 O), In at 2.27 Å (5 O)", "Bader_charge_e": -0.88}], "from_the_chosen_site_Å": 1.79, "film's_change": {"furthest_move": "O by 0.77 Å", "move_over_0.5_Å": "1 O", "bonds_broken": "1 Zn–O", "bonds_made": "1 Zn–O"}, "atoms_within_3.5_Å_xyz": "O 0.27 -0.74 0.08; N -0.27 0.74 -0.08; In -0.02 0.54 -2.14; Zn 1.24 1.98 0.23; In -1.53 -1.78 0.43; Zn 1.63 -1.90 1.07; In -1.70 1.59 1.46; O -2.11 -0.41 1.84; O 2.24 1.12 -1.41; O 2.58 1.03 1.22; O 0.87 -0.97 -3.14; O -0.10 1.89 2.87; Ga 3.44 0.04 -0.39", "its_own_atoms'_wavenumbers_cm⁻¹": [684, 633, 506, 447, 273, 236], "highest_filled_Kohn–Sham_level,_where_it's_over_the_valence_edge_and_lies_at_the_defect,_from_the_conduction_edge_eV": {"HSE06, relaxed": -1.84}, "formation_energy_eV": {"r²SCAN": 4.99, "HSE06": 5.05, "DD-PBE0": 5.41, "HISS": 5.66, "HSE06, relaxed": 5.05}, "of_which_the_images'_correction_in_r²SCAN_eV": 0.09, "to_add_for_a_free_energy_eV": {"against": "1 bar of N₂ and 0.2 bar of O₂"}}, {"charge": "0", "starting_structures": "8, of which 1 shared their charge with a band, or had no bond to hold it", "its_anions": [{"atom": "N", "its_metals_(and_how_many_O_each_has)": "Zn at 1.91 Å (3 O), In at 2.08 Å (5 O), In at 2.14 Å (5 O)", "Bader_charge_e": -1.12, "spin": 0.79}], "atoms_with_at_least_0.1_of_the_hole's_spin": [{"atom": "N", "its_metals_(and_how_many_O_each_has)": "Zn at 1.91 Å (3 O), In at 2.08 Å (5 O), In at 2.14 Å (5 O)", "Bader_charge_e": -1.12, "spin": 0.79, "is_the_defect's_own_atom": true}], "from_the_chosen_site_Å": 0.25, "film's_change": {"furthest_move": "In by 0.12 Å"}, "atoms_within_3.5_Å_xyz": "N 0.00 0.00 0.00; Zn 1.73 0.61 0.50; In 0.54 -1.08 -1.70; In -1.29 0.24 1.69; O 0.90 -2.73 -0.21; O -2.90 0.39 0.05; O -1.26 2.37 1.19; O 2.70 -0.41 -1.15; O 0.59 0.84 -2.85; O -1.56 -1.81 1.87; O 1.84 2.54 0.02; O 0.34 0.45 3.10; Zn -2.92 -1.08 -1.17; O -1.63 -1.28 -2.66; O 3.03 -0.41 1.45; In -0.95 -3.25 0.56", "formation_energy_eV": {"r²SCAN": 4.59, "HSE06": 4.62, "DD-PBE0": 4.63, "HISS": 4.67, "HSE06, relaxed": 4.62}}, {"charge": "−1", "starting_structures": "25", "it_is": "a nitride ion", "its_anions": [{"atom": "N", "its_metals_(and_how_many_O_each_has)": "Zn at 1.92 Å (3 O), In at 2.10 Å (5 O), In at 2.17 Å (5 O), In at 2.34 Å (5 O)", "Bader_charge_e": -1.49}], "from_the_chosen_site_Å": 0.47, "film's_change": {"furthest_move": "In by 0.46 Å", "bonds_broken": "1 In–O and 1 Ga–O", "bonds_made": "1 In–O and 1 Zn–O"}, "atoms_within_3.5_Å_xyz": "N 0.00 0.00 0.00; Zn 1.71 0.12 0.86; In 0.44 -1.63 -1.26; In -1.19 -0.30 1.79; In 0.67 1.75 -1.41; O 0.48 0.06 -2.74; O -1.36 1.84 1.64; O 1.85 2.13 0.44; O 2.64 -1.05 -0.82; O -2.98 -0.21 0.39; Zn 0.33 2.93 1.37; In -2.81 1.76 -0.28; O 0.75 -3.26 0.20; O -1.26 2.94 -1.06; O 0.25 -0.15 3.42", "its_own_atoms'_wavenumbers_cm⁻¹": [618, 541, 431], "highest_filled_Kohn–Sham_level,_where_it's_over_the_valence_edge_and_lies_at_the_defect,_from_the_conduction_edge_eV": {"r²SCAN": -0.47, "HSE06": -1.35, "DD-PBE0": -2.11, "HISS": -2.09, "HSE06, relaxed": -1.43}, "formation_energy_eV": {"r²SCAN": 4.87, "HSE06": 4.67, "DD-PBE0": 4.36, "HISS": 4.58, "HSE06, relaxed": 4.63}, "of_which_the_images'_correction_in_r²SCAN_eV": 0.12, "to_add_for_a_free_energy_eV": {"against": "1 bar of N₂ and 0.2 bar of O₂", "100 °C": -0.05}}], "between_the_charges'_forms_in_r²SCAN_Å": {"+1 and 0": 1.6, "+1 and −1": 2.2, "0 and −1": 0.7}, "levels_from_the_conduction_edge_eV": {"(+1/−1)": {"r²SCAN": -0.06, "HSE06": -0.19, "DD-PBE0": -0.53, "HISS": -0.54, "HSE06, relaxed": -0.21}, "(+1/0)": {"r²SCAN": -0.4, "HSE06": -0.42, "DD-PBE0": -0.78, "HISS": -0.98, "HSE06, relaxed": -0.43}, "(0/−1)": {"r²SCAN": 0.28, "HSE06": 0.05, "DD-PBE0": -0.27, "HISS": -0.1, "HSE06, relaxed": 0.01}}, "those_levels_over_the_valence_edge_eV": {"(+1/−1)": {"r²SCAN": 0.87, "HSE06": 1.83, "DD-PBE0": 2.28, "HISS": 2.37, "HSE06, relaxed": 1.86}, "(+1/0)": {"r²SCAN": 0.53, "HSE06": 1.6, "DD-PBE0": 2.02, "HISS": 1.93, "HSE06, relaxed": 1.64}, "(0/−1)": {"r²SCAN": 1.21, "HSE06": 2.07, "DD-PBE0": 2.54, "HISS": 2.81, "HSE06, relaxed": 2.08}}, "correlation_energy_U,_the_second_electron's_level_less_the_first's_eV": {"r²SCAN": 0.68, "HSE06": 0.47, "DD-PBE0": 0.51, "HISS": 0.88, "HSE06, relaxed": 0.44}, "stablest_of_these_charges_at_the_conduction_edge,_before_any_hop": {"r²SCAN": "0", "HSE06": "0", "DD-PBE0": "−1", "HISS": "−1", "HSE06, relaxed": "0"}, "those_methods_agree_on_it": false, "formation_energy_of_this_site's_bare_vacancy,_before_any_settling_elsewhere,_by_charge_eV": {"+2": {"r²SCAN": 2.69, "HSE06": 2.83, "DD-PBE0": 3.54, "HISS": 3.93, "HSE06, relaxed": 2.89}, "0": {"r²SCAN": 3.36, "HSE06": 3.17, "DD-PBE0": 3.23, "HISS": 3.72, "HSE06, relaxed": 3.16}}, "energy_of_filling_it_from_½N₂,_with_electrons_at_the_conduction_edge_eV": {"from charge 0 to −1": {"r²SCAN": 1.51, "HSE06": 1.5, "DD-PBE0": 1.13, "HISS": 0.86, "HSE06, relaxed": 1.46}, "from charge +2 to −1": {"r²SCAN": 2.18, "HSE06": 1.84, "DD-PBE0": 0.81, "HISS": 0.64, "HSE06, relaxed": 1.74}}, "note_on_the_runs": "A run of rough relaxations has up to four, with the time of all and the steps of the longest.", "run_times": ["rough r²SCAN relaxations of a search, in our DFT code, 27 runs (162 atoms): 73 to 803 s each on 4 vCPUs (AMD EPYC, Intel Xeon).", "relaxations with a learned potential, and not DFT, 2 runs (162 atoms): 6 to 7 s each on one shared H100.", "r²SCAN relaxation and single point, in our DFT code, 3 runs (162 atoms): 158 to 415 s each on 8 vCPUs (AMD EPYC, Intel Xeon).", "single points in HSE06, DD-PBE0, HISS, with the search for lower states, in our DFT code, 3 runs (162 atoms): 41 to 90 s each on one H100.", "HSE06 relaxation and single point, in our DFT code, 3 runs (162 atoms): 22 to 42 s each on one H100.", "r²SCAN force constants by finite differences, in our DFT code, 3 runs (162 atoms): 144 to 471 s each on 8 vCPUs (AMD EPYC).", "the molecule N₂ in each method, with its modes, in our DFT code (2 atoms): 130 s on 8 vCPUs (AMD EPYC).", "the molecule O₂ in each method, in our DFT code (2 atoms): 46 s on one H200.", "rough r²SCAN relaxations of a search, in our DFT code (162 atoms): 9 s on one H200.", "r²SCAN relaxation and single point, in our DFT code (162 atoms): 15 s on one H200.", "single points in HSE06, DD-PBE0, HISS, with the search for lower states, in our DFT code (162 atoms): 49 s on one H200.", "HSE06 relaxation and single point, in our DFT code (162 atoms): 23 s on one H200.", "single points in r²SCAN, HSE06, DD-PBE0, HISS, with the search for lower states, in our DFT code (162 atoms): 124 s on one H200.", "single points in HSE06, with the search for lower states, in our DFT code (162 atoms): 36 s on one H200."]}